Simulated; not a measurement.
{"material": "amorphous Si₉₁B₉ at 2.336 g/cm³", "nominal_atomic_percent": {"B": 9.0, "Si": 91.0}, "how_its_cells_were_made": "Learned potentials (NEPs) cooled 6 melts of about 100 atoms (starting temperature 2300 to 2800 K) at 6 to 340 K/ps, at the stated density. Of several coolings of each, the amorphous one of lowest energy was annealed by the learned potential PET-MAD. The amorphous ones were 6 from NEP89. VASP, in r²SCAN+rVV10 without spin, then relaxed each glass's atoms at 0 K. Springs hindered gas molecules from forming while it was hot. The density is an input. So fast a quench leaves far more dangling bonds than a real film has, and the composition may really crystallise or unmix.", "cell": "Number 1 of 6. One cell's values scatter about the glass's.", "atoms_in_the_cell": {"B": 10, "Si": 94}, "structure": {"method": "A learned potential's quench, last relaxed in r²SCAN+rVV10 by our DFT code.", "cubic_cell_side_angstrom": 12.501, "positions_angstrom": {"B": [[1.58, 8.11, 8.22], [7.38, 10.47, 3.93], [4.62, 6.0, 7.56], [5.27, 0.25, 4.85], [6.81, 0.67, 12.15], [2.07, 4.6, 5.94], [8.19, 3.41, 10.45], [0.56, 9.73, 4.64], [2.28, 1.03, 9.57], [11.6, 10.16, 7.77]], "Si": [[1.28, 2.45, 2.84], [6.33, 3.53, 6.17], [5.08, 10.65, 1.71], [8.64, 8.6, 9.19], [9.87, 2.07, 4.63], [2.43, 1.29, 6.01], [0.34, 1.18, 8.9], [5.09, 2.24, 4.65], [1.95, 11.52, 9.8], [11.84, 1.29, 12.31], [2.07, 5.77, 0.99], [1.09, 8.02, 3.7], [8.02, 10.8, 5.9], [11.57, 9.05, 5.84], [1.01, 2.78, 0.45], [8.59, 12.41, 11.8], [8.54, 5.18, 2.57], [6.07, 12.04, 6.58], [10.94, 8.64, 8.94], [8.89, 5.23, 11.06], [12.31, 7.42, 7.51], [5.65, 6.66, 9.15], [11.96, 8.11, 11.22], [11.32, 0.33, 5.32], [5.19, 3.42, 8.33], [4.9, 7.46, 2.5], [11.27, 2.3, 10.24], [4.35, 5.82, 3.97], [5.36, 2.68, 2.36], [6.35, 9.33, 0.23], [11.75, 3.43, 3.9], [3.2, 9.75, 0.56], [1.75, 0.11, 2.9], [5.02, 8.95, 9.37], [3.08, 4.56, 7.71], [8.12, 6.29, 0.56], [8.9, 9.63, 2.96], [12.39, 4.87, 0.6], [12.03, 4.44, 9.56], [5.81, 5.76, 5.84], [5.9, 7.0, 0.43], [8.72, 10.02, 11.27], [2.13, 10.37, 5.71], [11.21, 11.94, 8.82], [3.11, 7.33, 7.17], [0.34, 11.73, 11.6], [2.37, 6.48, 5.04], [1.21, 10.15, 7.92], [12.39, 11.39, 3.72], [5.42, 9.77, 7.24], [3.47, 4.2, 2.42], [8.03, 6.33, 9.2], [7.98, 2.28, 8.75], [2.0, 11.72, 0.73], [4.84, 5.86, 11.16], [2.65, 7.89, 1.89], [1.65, 7.98, 10.25], [2.55, 6.05, 11.21], [6.37, 10.3, 10.62], [7.53, 3.26, 1.67], [9.06, 5.37, 7.22], [0.23, 1.69, 6.64], [2.69, 2.42, 11.08], [11.04, 10.47, 10.74], [11.4, 5.27, 7.44], [11.5, 7.21, 2.91], [2.89, 3.22, 4.73], [11.22, 5.81, 11.23], [3.32, 12.14, 4.64], [9.47, 0.81, 9.75], [8.53, 1.36, 2.76], [11.2, 8.73, 0.99], [5.61, 0.49, 1.25], [10.8, 10.83, 2.11], [7.08, 2.64, 11.9], [3.54, 1.61, 8.1], [6.72, 12.32, 3.47], [1.9, 4.34, 9.78], [8.07, 6.91, 5.72], [10.04, 0.33, 1.11], [8.59, 3.11, 6.56], [3.72, 0.48, 12.14], [7.6, 8.85, 7.08], [9.83, 8.05, 4.42], [5.9, 0.9, 8.53], [3.17, 9.68, 10.71], [10.91, 5.0, 2.4], [0.15, 3.98, 5.98], [10.28, 11.2, 6.57], [5.08, 3.53, 10.83], [5.6, 12.5, 10.72], [5.59, 9.42, 3.68], [4.02, 9.05, 5.51], [8.83, 8.54, 0.75]]}}, "density": {"method": "It's an input.", "g_per_cm3": 2.34}, "pressure": {"method": "The static pressure at that density, in r²SCAN+rVV10 by our DFT code.", "known_error": "It was within 1.5 GPa of VASP's in 19 films. It depends on the quench, and isn't a prediction of a deposited film's stress.", "gpa": -2.0}, "thermal_conductivity": {"method": "Calculated by the harmonic theory of Allen and Feldman, in r²SCAN+rVV10 without spin, by our plane-wave PAW DFT code. That relaxed the cell's atoms again at its volume, to 0.003 eV/Å, and found its force constants by perturbation theory, at 500 eV and the k-point (¼, ¼, ¼). They were interpolated to 4×4×4 wavevectors. The long-ranged forces of the Born charges are left out in this cell, where the filled and empty levels at that k-point, which may be a defect's, lie within 0.5 eV, and the levels there are smeared by 0.05 eV. A mode's diffusivity sums its couplings to the others by the heat flux, and we gave that sum's delta function a Gaussian's standard deviation of 1 meV, which is four spacings of the lower half of the modes. The modes have Bose–Einstein statistics, and the structure is frozen at every temperature. Anharmonicity, the long free paths of sound waves, any electrons' heat and a film's interfaces are left out.", "known_error": "It failed its check, and can read far too low. For 17 films of silicon nitride, silicon and carbon at room temperature, it gave a median 0.7 of the measured value, and 0.4 to 1.0 for eight in ten. It told them apart no better than one constant does. Hydrogenated silicon came out at a third of the measured value, and a bulk diamond-like carbon at under a tenth. Three carbon films read 0.8 to 1.5 at room temperature, and 0.4 to 0.9 at 100 K.", "cautions": ["Some of these results are doubtful; see the notes after them."], "at_300_k_w_per_m_k": 0.761, "along_x_y_and_z_at_300_k_w_per_m_k": [0.768, 0.719, 0.797], "by_temperature_w_per_m_k": {"100 K": 0.459, "150 K": 0.606, "200 K": 0.686, "250 K": 0.733, "300 K": 0.761, "400 K": 0.792, "500 K": 0.808, "600 K": 0.816}, "notes_on_the_results": {"cautions": ["In this cell, halving or doubling the Gaussian changes the value at 100 K by 13%."]}}, "run_times": ["r²SCAN+rVV10 relaxation, perturbation theory and Allen–Feldman sums in our DFT code (104 atoms): 1,854 s on 16 vCPUs (AMD EPYC)."]}